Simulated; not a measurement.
{"formula": "La3ScSn2", "space_group": "Immm", "property": "magnetic ground state among collinear orders", "method": {"name": "r²SCAN", "program": "dft", "known_error": "On metals with no moment on V to Ni or in an f shell in our tests, it told rightly whether a magnet has a net moment or is an antiferromagnet in 4 of 7, gave moments to 7 of 18 that have no magnetic order, and made weak magnets' moments several times too large. Its competing phases and elements may have used any of our builds. Put on one zero, their energies agreed within 0.13 meV per atom in nine of ten, but about one magnetic run in fifty ended in another state."}, "notes": ["The moments are spins alone, and a site's is that within a sphere whose radius is about 0.4 of its atom's shortest bond.", "A label such as La1 counts that element's sites, in the structure's order.", "The values with spin–orbit coupling rest on a further run, with no atom moved and the spins started along c. All the others leave it out.", "The polarisation is averaged over about 0.1 eV.", "r²SCAN can give a metal moments that are too large, or that the real one lacks, and can choose the wrong order."], "caution": "Some of these results are doubtful; see the notes after them.", "values": {"magnetic_order": "ferromagnetic", "kind_of_order_is_decided_in_this_method": true, "net_moment_μB_per_formula_unit": 2.24, "magnetisation_T": 0.13, "site_moments_μB": {"La1": 0.26, "La2": 0.24, "Sc": 0.42, "Sn": -0.06}, "spin_polarisation_at_fermi_level_percent": 37, "with_spin_orbit": {"sizes_of_spin_moments_μB": {"La": 0.24, "Sc": 0.44}, "net_spin_moment_μB_per_formula_unit": 2.28}, "without_it_on_the_same_k_points": {"sizes_of_spin_moments_μB": {"La": 0.25, "Sc": 0.44}, "net_spin_moment_μB_per_formula_unit": 2.29}, "list_of_orders": [{"order": "parallel spins", "energy_meV_per_magnetic_atom": 0}, {"order": "spins opposed in none of the Sc–Sc pairs at 4.57 Å and all at 4.90 Å (no moment on La and 0.5 μB on Sc)", "energy_meV_per_magnetic_atom": 15.6}, {"order": "another order (0.2 μB on only 1/3 of the La)", "energy_meV_per_magnetic_atom": 17.6}, {"order": "spins opposed in all of the Sc–Sc pairs at 4.57 Å and all at 4.90 Å (no moment on La)", "energy_meV_per_magnetic_atom": 22}]}, "structure": {"cell": {"a": 4.565, "b": 4.9, "c": 17.31}, "sites": [["La", "2a", 0, 0, 0], ["La", "4j", 0.5, 0, 0.1773], ["Sc", "2c", 0.5, 0.5, 0], ["Sn", "4j", 0.5, 0, 0.3708]], "relaxed_in": "r²SCAN", "starting_structure": "a calculated one from the Alexandria database"}, "ground_state": {"method": "r²SCAN", "program": "dft", "energy_above_hull_meV_per_atom": 41}, "notes_on_the_results": {"notes": ["By their coarse meshes of k-points, the list's energies can be several meV off.", "This is the lowest state found from 13 collinear starts. The list's distances and energies, per La or Sc atom, are from rougher runs with fewer k-points, on the structure relaxed from parallel spins. With the two compared states relaxed and with the full k-points, the best other state lies 15.3 meV per La or Sc atom higher. The list leaves out the state without moments, which lies at +30."]}}